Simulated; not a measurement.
{"formula": "Ba2AgZn3", "space_group": "Cm", "property": "plasma frequency and Fermi velocity", "method": {"name": "r²SCAN", "program": "The DFT code and BoltzTraP2 26.3.1", "known_error": "In our tests on 28 metals, its plasma frequencies missed the measured ones by 13% in the median and were mostly too high, most of all in the magnets Fe and FeSn, at 1.7 and 2.6 times the measured."}, "notes": ["BoltzTraP2 interpolated the bands from 922 irreducible k-points. The sums over the Fermi surface are at 300 K, without spin–orbit coupling. The plasma frequency is Drude's, unscreened. All electrons are taken to have one mean free path λ, which isn't calculated. Correlations that make electrons heavier are left out."], "structure": {"cell": {"a": 11.175, "b": 5.014, "c": 8.028, "beta": 135.3}, "sites": [["Ba", "2a", 0, 0, 0], ["Ba", "2a", 0.1158, 0, 0.622], ["Ag", "2a", 0.3969, 0, 0.5781], ["Zn", "2a", 0.3976, 0, 0.2221], ["Zn", "2a", 0.7119, 0, 0.3881], ["Zn", "2a", 0.725, 0, 0.0613]], "relaxed_in": "r²SCAN", "starting_structure": "a calculated one from the Open Quantum Materials Database"}, "values": {"plasma_frequency_eV": 3.62, "rms_fermi_velocity_1e5_m_per_s": 4.22, "resistivity_times_mean_free_path_1e-16_ohm_m2": 17.3, "lowest_plasma_frequency_eV": 3.37, "highest_plasma_frequency_eV": 3.93, "resistivity_times_mean_free_path_along_best_axis_1e-16_ohm_m2": 16.3, "resistivity_times_mean_free_path_along_worst_axis_1e-16_ohm_m2": 19.1}, "ground_state": {"method": "r²SCAN", "program": "dft", "energy_above_hull_meV_per_atom": 41, "magnetic_order": "none"}, "notes_on_the_results": {"notes": ["The plasma frequency is 3.93 eV along b, 3.53 along c and 3.37 normal to the bc plane, with a root mean square of 3.62. On their own k-mesh, these sums have 0.74 states per eV and atom at the Fermi level.", "The resistivity times λ is 16.3 × 10⁻¹⁶ Ω m² along b, 16.8 at 6° from c and 19.1 at 6° from the normal to the bc plane, with a harmonic mean of 17.3.", "The remaining notes are on the crystal's structure and ground state.", "Another structure of this formula, one from Alexandria in space group Fmmm, lies 12 meV per atom below the crystal."]}, "run_times": {"this_property": ["r²SCAN single point with band energies (6 atoms, 288 k-points, bands at 143 k-points): 30 s on 4 vCPUs (AMD EPYC).", "r²SCAN single point with band energies, 4 runs (6 atoms, 288 k-points): from 14 s (bands at 352 k-points) to 24 s (bands at 922 k-points) on 16 vCPUs (AMD EPYC), summing to 80 s.", "BoltzTraP2, band interpolation and Boltzmann transport, 3 runs (6 atoms, 4 bands): from 4 s (143 irreducible k-points) to 6 s (922 irreducible k-points) on 4 vCPUs (AMD EPYC), summing to 15 s.", "Together these used 24 vCPU-minutes."]}}